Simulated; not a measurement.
{"formula": "Rb2LiSbCl6", "space_group": "Fm-3m", "property": "band gap", "method": {"name": "HSE06, without phonons or spin–orbit coupling, but for the values that name the coupling", "program": "dft", "known_error": "In our tests on 31 oxides and halides of Zn, Cd, Ga, In, Ge, Sn or Sb, HSE06's gap was nearly always narrower than the measured one, by 0.55 eV on average."}, "notes": ["The change that spin–orbit coupling makes to the gap is from HSE06 made self-consistent with it."], "values": {"band_gap_eV": 3.72, "gap_type": "indirect", "valence_top_at": "X", "conduction_bottom_at": "L", "least_direct_gap_eV": 4.19, "least_direct_gap_at": "L", "band_gap_with_spin_orbit_eV": 3.51, "least_direct_gap_with_spin_orbit_eV": 4.08}, "structure": {"cell": {"a": 10.284}, "sites": [["Rb", "8c", 0.25, 0.25, 0.25], ["Li", "4a", 0, 0, 0], ["Sb", "4b", 0.5, 0.5, 0.5], ["Cl", "24e", 0.2444, 0, 0]], "relaxed_in": "r²SCAN+rVV10", "starting_structure": "a calculated one from the Materials Project"}, "ground_state": {"method": "r²SCAN+rVV10", "program": "dft", "energy_above_hull_meV_per_atom": 17, "band_gap_eV": 3.22, "band_gap_with_spin_orbit_eV": 3.0, "magnetic_order": "none"}, "run_times": {"this_property": ["HSE06 single point with band energies, 3 runs (10 atoms): from 9 s (3×3×3 k-mesh, bands at 1 k-point) to 12 s (3×3×3 k-mesh, bands at 3 k-points) on 16 vCPUs (AMD EPYC), summing to 30 s.", "HSE06+SOC single point with band energies (10 atoms, 16 k-points, bands at 1 k-point): 30 s on 16 vCPUs (AMD EPYC).", "Together these used 16 vCPU-minutes."]}}